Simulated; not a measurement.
{"formula": "K3MoF8", "space_group": "C2/c", "property": "magnetic ground state among collinear orders", "method": {"name": "r²SCAN+U (U = 2.7 eV on Mo)", "program": "dft", "known_error": "On oxides and halides with a U in our tests, it told rightly whether a magnet has a net moment or is an antiferromagnet in 158 of 184, missed measured ordered moments by 0.3 μB on average, and gave an order to 10 of 11 that really have none. Its competing phases and elements may have used any of our builds. Put on one zero, their energies agreed within 0.13 meV per atom in nine of ten, but about one magnetic run in fifty ended in another state."}, "notes": ["The moments are spins alone, and a site's is that within a sphere whose radius is about 0.4 of its atom's shortest bond. That holds only a third to three quarters of a 4d or 5d ion's spin.", "The gap in r²SCAN+U may be too narrow, but a U on Mo or W can also open a gap in a crystal that is really a metal.", "A U can give moments to a compound with one d electron that really has none, as it does the metal SrVO₃, and VO₂, whose ions really pair."], "caution": "Some of these results are doubtful; see the notes after them.", "values": {"magnetic_order": "ferromagnetic", "kind_of_order_is_decided_in_this_method": false, "net_moment_μB_per_formula_unit": 1.0, "magnetisation_T": 0.062, "site_moments_μB": {"Mo": 0.61}, "list_of_orders": [{"order": "spins opposed in none of the Mo–Mo pairs at 6.01 Å, all at 6.08 Å and none at 6.37 Å", "energy_meV_per_magnetic_atom": -0.1}, {"order": "spins opposed in none of the Mo–Mo pairs at 6.01 Å, all at 6.08 Å and all at 6.37 Å", "energy_meV_per_magnetic_atom": 0.0}, {"order": "spins opposed in all of the Mo–Mo pairs at 6.01 Å, all at 6.08 Å and half at 6.37 Å", "energy_meV_per_magnetic_atom": 0.0}, {"order": "spins opposed in none of the Mo–Mo pairs at 6.01 Å, half at 6.08 Å and half at 6.37 Å", "energy_meV_per_magnetic_atom": 0.0}, {"order": "parallel spins", "energy_meV_per_magnetic_atom": 0}]}, "structure": {"cell": {"a": 12.163, "b": 6.014, "c": 12.044, "beta": 120.81}, "sites": [["K", "4a", 0, 0, 0], ["K", "8f", 0.221, 0.4893, 0.1058], ["Mo", "4e", 0, 0.433, 0.25], ["F", "8f", 0.0069, 0.382, 0.6158], ["F", "8f", 0.1078, 0.2473, 0.4071], ["F", "8f", 0.1178, 0.2566, 0.2124], ["F", "8f", 0.1657, 0.4052, 0.8434]], "relaxed_in": "r²SCAN+U (U = 2.7 eV on Mo)", "starting_structure": "a guess, made by putting other elements into another crystal's structure, and relaxing or resizing it with learned potentials"}, "ground_state": {"method": "r²SCAN+U", "program": "dft", "energy_above_hull_meV_per_atom": 0}, "notes_on_the_results": {"notes": ["By their coarse meshes of k-points, the list's energies can be several meV off.", "The lowest orders that were compared lie within 1 meV per magnetic atom of each other, so in this method the crystal would order only below about 10 K, if at all, unless other pairs of spins couple more strongly.", "The magnetic order is undecided, since the lowest states are too close to rank with confidence. One of them has opposed spins and no net moment, and the values are for another.", "This is the lowest state found from 11 collinear starts. The list's distances and energies, per Mo, are from rougher runs with fewer k-points, on the structure relaxed from parallel spins. The differences below zero are too small for those runs to tell, and the lowest had no final run. In the rougher runs, an opposed order at −0.1 meV per Mo has a gap in r²SCAN+U that is 0.05 eV wider than parallel spins'. The list leaves out further states, from 0.0 up.", "The electrons with a U may settle in several states, and this is the lowest that a search found in this cell."]}}